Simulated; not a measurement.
{"formula": "Mg2Cu3Zn", "space_group": "P6_3/mmc", "property": "Bader charges", "method": {"name": "r²SCAN, with Bader's analysis of the density", "program": "our DFT code", "known_error": "In our tests on over 100 crystals, our DFT code's and VASP's mean charges of an element differed by 0.01 e in the median, and by about 0.3 e at most, in perchlorates, where our DFT code's match a calculation with all the electrons."}, "notes": ["A Bader charge is not an oxidation state: in a salt it's usually smaller, and in an alloy it also counts how the atoms share the space.", "Our own script averages the atoms' charges, and gives any maximum of the density on a bond between two like atoms of a non-metal or metalloid to those atoms.", "Electrons between the atoms, as in an electride, count as an atom's unless the density has a maximum there."], "values": {"mean_charges_e": {"Mg": 1.56, "Cu": -0.87, "Zn": -0.5}, "mean_basin_volumes_Å3": {"Mg": 6.2, "Cu": 18.7, "Zn": 17.7}}, "structure": {"cell": {"a": 5.012, "c": 7.938}, "sites": [["Mg", "4f", "1/3", "2/3", 0.0637], ["Cu", "6h", 0.8291, 0.6582, 0.25], ["Zn", "2a", 0, 0, 0]], "relaxed_in": "r²SCAN", "starting_structure": "a calculated one from the Alexandria database"}, "ground_state": {"method": "r²SCAN", "program": "our DFT code", "energy_above_hull_meV_per_atom": 0, "magnetic_order": "none"}, "run_times": {"this_property": ["Our DFT code, r²SCAN single point with Bader charges (12 atoms, 700 k-points): 41 s on 4 vCPUs (Intel Xeon)."]}}